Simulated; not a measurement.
{"material": "amorphous SiO₂/largely crystalline HfO₂ with an oxide layer of 50% In and 50% Li", "family": "dipole layers between amorphous silica and largely crystalline hafnia", "design": {"dopant": "Li", "codopant": "In", "share": 50}, "added_cations_1e14_per_cm2": {"In": 3.63, "Li": 3.63}, "method": "Learned potentials made this structure. NEP89 quenched the two films, and PET-MAD relaxed them, and then, with every mass set to 25 u, melted the middle of the stack at 5000 K, held it at 3200 K for 4.5 ps, cooled it to 1400 K in 9 ps and then to 100 K, and relaxed it. r²SCAN at 500 eV (PAW, Γ point, dipole correction) then relaxed it for up to 12 steps, towards 0.12 eV/Å. Atoms tagged 0 stayed where the potentials put them, and those tagged 2 moved as one body. The undoped stacks' and crystalline oxides' values were calculated beforehand in the DFT code, with the same PAW files. A threshold shift is the vacuum step of a blank, which is the same stack with a layer of HfO₂, less this stack's.", "check_against_measurements": "This method missed its check: for six elements, differences between mean shifts were 0.32 V off, where 0.25 was allowed and predicting no change gives 0.44. That supports a large change's direction, and not its size. The other quantities are unchecked. No measured shift was compared for In. No measured shift was compared for Li.", "limits": "There is no silicon channel, gate metal or fixed charge, and the layer was put at the interface by hand. The potentials have no explicit long-range electrostatics. PET-MAD's energies favour large dipoles more than r²SCAN's do, so it probably exaggerates differences between layers. The slab's free faces can set its gap. The melt's height is fixed by an assumed volume for each oxide, which the added thickness mostly repeats.", "note": "This is one small glass. Its step scatters from glass to glass by 0.6 to 1.2 V, depending on the layer, so only the mean of many is a prediction. A state's shares are as the DFT code divides it among the atoms, and another division would give other shares.", "zero_of_the_shifts": "The blank only adds HfO₂ to HfO₂, which should shift nothing, yet its vacuum step lies 0.26 ± 0.05 V from that of the stack with no layer, for an unknown cause. So the zero of these shifts is unsure by about that much, and those from the blank were mostly more negative than the measured ones.", "threshold_shift_of_all_cells_V": {"mean": -0.662, "standard_error": 0.074, "cells": 127, "mean_from_the_stack_with_no_layer": -0.394}, "r2SCAN": {"vacuum_step_hafnia_less_silica_eV": -1.231, "slab_gap_eV": 3.124, "highest_filled_state_shares": {"O": 0.93, "Si": 0.04, "Hf": 0.01, "Li": 0.02, "In": 0.0}, "lowest_empty_state_shares": {"O": 0.54, "Si": 0.03, "Hf": 0.06, "Li": 0.02, "In": 0.35}, "threshold_shift_V": -0.353, "largest_force_left_eV_per_angstrom": 0.09, "dopants": {"In": {"effective_coordination_number": 5.23, "oxygen_bond_angstrom": 2.178, "share_of_its_oxygens_on_Si": 0.44, "share_of_its_oxygens_on_Hf": 0.56}, "Li": {"effective_coordination_number": 2.72, "oxygen_bond_angstrom": 1.949, "share_of_its_oxygens_on_Si": 0.82, "share_of_its_oxygens_on_Hf": 0.27}}, "Si_O_Si_bridges": 42, "oxygens_on_one_Si": 12, "O_O_bonds": 0}, "structure_from_the_learned_potentials": {"cell_angstrom": [10.5, 10.5, 28.0], "elements": "O O Si O O O O Si O O O Si O O O Si O Si Si O O O O O O O Si O Si Si O O O Si O O Si O Si O Si O O O O Si O O Si O Si O O O O Si O O Si O O Si Si O O Si Si O Si Si O O O Hf O Hf O Hf Hf Hf Hf Hf O O O O O Hf O O O O O O O Hf O Hf O Hf O Hf O O Hf O Hf O Hf O O O Hf O O O O Hf O O O O O Hf O Hf Hf O O O Hf O Hf O O O O Hf O Hf O O O O O O Li O In O In In Li O O In Li O Li O", "tags": "0111011001111001111101001101100101010000011001100000110001111011000011011112221212222212111212112221222111221211112221221212112112111111222221211111111111111111", "positions_angstrom": [[8.967, 6.445, 8.177], [1.906, 3.36, 12.917], [4.298, 6.228, 12.52], [4.997, 6.854, 9.637], [9.405, 0.626, 8.063], [8.643, 1.762, 13.92], [9.458, 4.798, 10.359], [9.169, 3.607, 6.308], [5.308, 5.463, 5.349], [6.488, 3.09, 12.822], [5.889, 9.182, 10.419], [5.932, 0.219, 15.804], [1.082, 9.012, 11.87], [7.286, 8.563, 7.941], [1.901, 3.538, 7.59], [2.297, 2.562, 11.59], [5.903, 0.893, 11.393], [2.037, 4.316, 9.0], [9.454, 10.37, 9.458], [2.7, 9.81, 9.817], [4.008, 9.13, 7.43], [3.617, 4.732, 9.147], [6.119, 5.39, 7.782], [0.86, 5.498, 8.85], [1.863, 1.012, 11.858], [4.009, 3.834, 15.448], [3.455, 10.267, 8.425], [8.912, 4.22, 13.078], [1.534, 10.207, 10.93], [6.698, 5.622, 6.23], [3.082, 10.198, 5.268], [8.095, 0.174, 10.244], [2.336, 0.606, 7.601], [6.934, 10.136, 11.251], [7.866, 4.524, 5.883], [4.287, 6.147, 14.143], [9.377, 0.523, 6.436], [7.292, 7.122, 5.874], [1.704, 3.716, 5.987], [3.676, 7.601, 5.134], [1.979, 0.696, 6.006], [0.279, 0.363, 10.151], [5.593, 7.197, 12.109], [3.804, 6.419, 7.314], [4.608, 0.813, 8.948], [6.049, 3.991, 11.513], [5.921, 3.096, 10.138], [8.884, 2.026, 5.984], [8.414, 7.812, 8.851], [9.402, 3.874, 7.893], [4.685, 5.792, 8.505], [0.396, 0.261, 5.859], [2.85, 6.605, 11.984], [4.693, 4.76, 11.898], [2.661, 4.949, 5.424], [9.754, 5.168, 8.798], [0.123, 4.007, 5.626], [9.363, 6.635, 12.309], [7.837, 3.095, 13.781], [5.538, 7.164, 16.954], [7.596, 7.341, 10.188], [7.172, 8.71, 6.307], [8.777, 5.241, 11.752], [1.718, 3.322, 10.25], [8.358, 9.813, 5.938], [4.127, 9.036, 5.813], [3.829, 6.07, 5.731], [2.122, 2.226, 5.43], [6.031, 7.607, 10.588], [5.034, 1.7, 10.276], [5.762, 9.239, 5.641], [9.639, 8.764, 9.204], [0.395, 4.393, 19.15], [7.517, 3.095, 17.478], [2.138, 2.015, 17.12], [3.923, 9.41, 21.331], [0.421, 5.528, 22.811], [2.17, 1.573, 22.434], [3.854, 8.37, 17.597], [7.418, 4.166, 21.341], [5.74, 5.849, 18.735], [2.171, 6.825, 22.439], [9.161, 5.576, 20.86], [7.423, 7.973, 22.866], [9.158, 0.325, 20.848], [0.42, 7.971, 22.862], [3.948, 9.645, 19.216], [0.42, 4.162, 21.336], [7.344, 9.711, 19.113], [9.274, 9.444, 17.27], [7.399, 1.762, 19.016], [5.673, 8.295, 21.05], [7.643, 6.632, 15.166], [2.17, 5.575, 20.856], [2.212, 7.202, 17.212], [0.51, 8.396, 17.648], [7.418, 2.72, 22.864], [7.42, 9.412, 21.331], [9.167, 3.049, 21.048], [9.223, 5.792, 18.751], [9.17, 8.295, 21.047], [0.419, 9.41, 21.333], [7.415, 0.278, 22.806], [0.428, 6.957, 19.076], [7.712, 8.014, 16.737], [0.427, 9.656, 19.231], [9.166, 1.575, 22.434], [5.669, 3.049, 21.05], [2.201, 0.619, 18.688], [5.672, 5.577, 20.858], [4.059, 1.701, 18.716], [7.522, 6.944, 18.537], [0.391, 3.11, 17.434], [5.747, 4.374, 17.303], [3.922, 0.276, 22.804], [2.172, 3.046, 21.045], [0.421, 2.719, 22.857], [9.118, 0.461, 18.686], [5.668, 0.326, 20.846], [3.921, 7.97, 22.862], [6.216, 1.54, 16.816], [2.171, 8.296, 21.047], [7.458, 4.456, 19.192], [5.672, 6.824, 22.444], [5.063, 9.928, 16.984], [3.748, 3.285, 17.385], [5.668, 1.571, 22.434], [9.598, 6.99, 16.867], [3.897, 4.444, 19.138], [0.412, 0.278, 22.804], [5.746, 0.5, 18.745], [7.377, 3.81, 15.198], [2.192, 5.824, 18.771], [9.163, 1.911, 17.162], [0.86, 6.155, 14.358], [0.414, 1.615, 18.909], [7.417, 5.529, 22.822], [9.169, 6.826, 22.443], [3.917, 2.718, 22.864], [3.921, 4.162, 21.338], [2.168, 0.323, 20.851], [2.108, 4.523, 17.246], [3.92, 5.528, 22.813], [3.993, 6.95, 19.036], [2.144, 9.674, 17.272], [7.194, 5.116, 11.404], [7.704, 7.732, 13.093], [7.518, 9.485, 12.556], [9.528, 5.429, 15.219], [7.194, 9.673, 15.67], [5.751, 5.342, 15.355], [0.952, 7.138, 12.534], [5.077, 1.592, 13.031], [0.349, 3.665, 15.387], [3.875, 2.263, 11.27], [2.219, 4.542, 14.641], [0.007, 2.464, 13.879], [9.113, 4.466, 17.219], [7.902, 0.06, 13.992], [5.326, 0.62, 14.445]]}, "structure_after_r2SCAN": {"cell_angstrom": [10.5, 10.5, 28.0], "elements": "O O Si O O O O Si O O O Si O O O Si O Si Si O O O O O O O Si O Si Si O O O Si O O Si O Si O Si O O O O Si O O Si O Si O O O O Si O O Si O O Si Si O O Si Si O Si Si O O O Hf O Hf O Hf Hf Hf Hf Hf O O O O O Hf O O O O O O O Hf O Hf O Hf O Hf O O Hf O Hf O Hf O O O Hf O O O O Hf O O O O O Hf O Hf Hf O O O Hf O Hf O O O O Hf O Hf O O O O O O Li O In O In In Li O O In Li O Li O", "tags": "0111011001111001111101001101100101010000011001100000110001111011000011011112221212222212111212112221222111221211112221221212112112111111222221211111111111111111", "positions_angstrom": [[8.967, 6.445, 8.177], [2.007, 3.379, 12.844], [4.348, 6.177, 12.477], [5.023, 6.826, 9.653], [9.405, 0.626, 8.063], [8.861, 1.669, 13.661], [9.481, 4.763, 10.34], [9.169, 3.607, 6.308], [5.308, 5.463, 5.349], [6.623, 3.031, 12.726], [5.866, 9.166, 10.404], [6.136, 0.018, 15.564], [1.174, 9.01, 11.914], [7.286, 8.563, 7.941], [1.901, 3.538, 7.59], [2.348, 2.562, 11.526], [5.916, 0.881, 11.37], [2.037, 4.322, 8.989], [9.456, 10.362, 9.454], [2.692, 9.798, 9.803], [4.008, 9.13, 7.43], [3.616, 4.732, 9.142], [6.119, 5.39, 7.782], [0.86, 5.498, 8.85], [1.902, 1.025, 11.831], [4.267, 3.631, 15.204], [3.455, 10.267, 8.425], [9.023, 4.188, 13.007], [1.554, 10.201, 10.936], [6.698, 5.622, 6.23], [3.082, 10.198, 5.268], [8.072, 0.17, 10.194], [2.336, 0.606, 7.601], [6.93, 10.118, 11.214], [7.866, 4.524, 5.883], [4.314, 6.05, 14.105], [9.377, 0.523, 6.436], [7.292, 7.122, 5.874], [1.704, 3.716, 5.987], [3.676, 7.601, 5.134], [1.979, 0.696, 6.006], [0.259, 0.332, 10.201], [5.63, 7.174, 12.119], [3.804, 6.419, 7.314], [4.608, 0.813, 8.948], [6.145, 3.967, 11.463], [5.995, 3.081, 10.088], [8.884, 2.026, 5.984], [8.414, 7.812, 8.851], [9.402, 3.874, 7.893], [4.685, 5.792, 8.505], [0.396, 0.261, 5.859], [2.919, 6.542, 11.894], [4.79, 4.713, 11.884], [2.661, 4.949, 5.424], [9.754, 5.168, 8.798], [0.123, 4.007, 5.626], [9.459, 6.62, 12.282], [8.002, 2.974, 13.633], [5.759, 6.978, 16.761], [7.614, 7.346, 10.194], [7.172, 8.71, 6.307], [8.842, 5.247, 11.727], [1.714, 3.303, 10.21], [8.358, 9.813, 5.938], [4.127, 9.036, 5.813], [3.829, 6.07, 5.731], [2.122, 2.226, 5.43], [6.049, 7.599, 10.596], [5.083, 1.7, 10.244], [5.762, 9.239, 5.641], [9.646, 8.76, 9.188], [0.647, 4.188, 18.889], [7.739, 2.908, 17.246], [2.364, 1.828, 16.888], [4.161, 9.186, 21.077], [0.659, 5.304, 22.557], [2.408, 1.349, 22.18], [4.072, 8.159, 17.357], [7.656, 3.942, 21.087], [5.962, 5.654, 18.517], [2.409, 6.601, 22.185], [9.399, 5.352, 20.605], [7.661, 7.75, 22.612], [9.396, 0.101, 20.594], [0.658, 7.747, 22.608], [4.177, 9.429, 18.968], [0.658, 3.938, 21.082], [7.564, 9.46, 18.802], [9.521, 9.287, 17.016], [7.632, 1.536, 18.777], [5.911, 8.071, 20.796], [7.778, 6.466, 15.0], [2.408, 5.351, 20.602], [2.437, 6.997, 16.971], [0.74, 8.199, 17.394], [7.656, 2.497, 22.61], [7.658, 9.188, 21.077], [9.405, 2.825, 20.793], [9.445, 5.602, 18.521], [9.408, 8.071, 20.793], [0.657, 9.187, 21.078], [7.653, 0.055, 22.551], [0.655, 6.754, 18.821], [7.913, 7.874, 16.589], [0.673, 9.442, 18.98], [9.404, 1.351, 22.179], [5.907, 2.825, 20.796], [2.435, 0.411, 18.434], [5.91, 5.354, 20.603], [4.298, 1.482, 18.456], [7.741, 6.737, 18.349], [0.616, 2.917, 17.184], [5.958, 4.185, 17.1], [4.16, 0.052, 22.55], [2.41, 2.822, 20.79], [0.659, 2.495, 22.602], [9.359, 0.28, 18.432], [5.906, 0.102, 20.592], [4.159, 7.746, 22.607], [6.449, 1.324, 16.585], [2.409, 8.072, 20.793], [7.69, 4.242, 18.958], [5.91, 6.601, 22.19], [5.283, 9.713, 16.738], [3.995, 3.069, 17.136], [5.906, 1.348, 22.18], [9.766, 6.831, 16.654], [4.104, 4.219, 18.894], [0.65, 0.054, 22.55], [5.982, 0.283, 18.493], [7.551, 3.606, 15.077], [2.418, 5.617, 18.524], [9.392, 1.731, 16.923], [1.012, 6.101, 14.278], [0.642, 1.403, 18.66], [7.655, 5.305, 22.567], [9.407, 6.602, 22.189], [4.155, 2.494, 22.609], [4.159, 3.938, 21.084], [2.406, 0.099, 20.597], [2.37, 4.35, 16.954], [4.158, 5.304, 22.559], [4.203, 6.738, 18.807], [2.372, 9.481, 17.017], [7.254, 5.133, 11.41], [7.68, 7.698, 13.142], [7.566, 9.416, 12.465], [9.692, 5.284, 15.017], [7.413, 9.488, 15.422], [5.92, 5.189, 15.167], [1.046, 7.105, 12.478], [5.105, 1.621, 13.023], [0.545, 3.531, 15.193], [3.916, 2.284, 11.197], [2.43, 4.514, 14.566], [0.262, 2.383, 13.658], [9.328, 4.293, 16.993], [8.219, -0.057, 13.824], [5.471, 0.439, 14.239]]}, "run_times": ["melt and quench of 2 cells with the learned potential PET-MAD, 64 runs (160 atoms): 4,083 to 8,524 s each on 4 vCPUs (AMD EPYC).", "r²SCAN relaxation, 127 runs (160 atoms): 105 to 904 s each on 16 vCPUs (AMD EPYC, Intel Xeon).", "HSE06 single point, 4 runs (160 atoms): 442 to 1,433 s each on 16 vCPUs (AMD EPYC, Intel Xeon)."]}